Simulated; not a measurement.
{"step": "SiHN(CH3)2* → N(CH3)2* + SiH*", "face": "NiSi(111)", "about": "Part of a network of reactions for the thermal atomic layer deposition of NiSi on itself. The slab was cut from the crystal at rev-vdW-DF2's lattice (a = 5.156, b = 3.364, c = 5.600 Å), and is 8.2 Å thick, with its lowest 57% of atoms held and Ni and Si outermost. In rev-vdW-DF2 it had the lowest surface energy, by only 1 to 3%, of 39 endings of 9 low-index faces that aren't polar, each in its smallest cell, at chemical potentials midway between those of the film's equilibria with its two neighbouring solids. In rev-vdW-DF2's tests of this slab with Cl, CO and an adatom, a finer k-mesh than the energies' moved an energy of adsorption by up to 0.01 eV (0.8%), a wider cell (where the site was the same) by 0.009 eV (0.7%), and more held layers by 0.03 eV (2.3%), where the percentages are of those energies' mean size.", "method": "Plane-wave PAW DFT in our DFT code. rev-vdW-DF2 made the structures and vibrations, from starts that learned potentials proposed, and r²SCAN+rVV10, optB88-vdW and RPBE are single points on those structures. optB88-vdW is close kin to rev-vdW-DF2, so their agreement shows little, and RPBE has no dispersion, so it binds large fragments too weakly. A star marks what is adsorbed. Each fragment is alone in its cell on a clean face, where a film that grows is crowded and rough. Energies are electronic, with no zero-point energy unless they say so. The slab is Ni42Si48, with its lowest 51 atoms held, in a cell of 1.16 nm² by 25 Å, with a dipole correction. Its k-mesh is 2×2 shifted for structures and 3×3 shifted for energies, which are extrapolated from a Gaussian smearing of 0.2 eV. Each energy had a search for lower electronic states. rev-vdW-DF2's also tested for a magnet, and the other methods have spin only where it found one. Wavenumbers are with the slab held still, so by the reduced mass the stretch of a bond to one of its atoms is too low, by up to about half where that atom is much the lighter. Reactants and products are each at their lowest found, and apart, from runs that aren't among those timed here. Atoms count as bonded within 1.22 times the sum of their covalent radii plus 0.1 Å, and hollows of different stacking aren't told apart.", "search": "The learned potential PET-MAD began 18 scans and 40 guesses with the bonds half made, and refined the lowest, which it also tried at 24 other places. Another learned potential climbed from 32 copies of the lowest tops. DFT tried 1 of the lowest paths, and a lower one may exist. Moves between sites and conformers are taken to be faster than the step. One calculator jumped between all these structures, which is the likely cause of any warning on its trajectory's energy.", "known_errors": ["Against 15 barriers of small molecules on Ru, Rh, Ir and NiAl, derived from measurements (three are those of functionals that match molecular beams, one of them RPBE), the mean absolute error was 0.41 eV (46% of the mean size) in rev-vdW-DF2, 0.50 (55%) in r²SCAN+rVV10, 0.35 (39%) in optB88-vdW and 0.16 (18%) in RPBE. On average rev-vdW-DF2 put the 7 from the gas 0.56 eV (77%) too low, the 5 splittings on the surface 0.29 eV (31%) too low and the 3 recombinations 0.28 eV (22%) too high. In rev-vdW-DF2, 29 differences between them of over 0.2 eV (0.87 on average) were 58% off, and 86% had the right sign. So rev-vdW-DF2 missed our pass mark (0.2 eV and 25%, with differences under 50% off and 85% right in sign). RPBE met it. Trends between faces are barely tested. No measured case had a halogen, a precursor or a large ligand, or was on Mo or a silicide.", "A random 162 steps were searched again on PET-MAD alone, about three times as hard and from another seed. In rev-vdW-DF2 its top was over 0.1 eV lower (about 14% of a typical barrier) in 24, and that much higher in 11. Only 10 of the lower ones were converged saddles that lead to the products, and those were at most 0.5 eV lower.", "As a test of the program alone, VASP made r²SCAN+rVV10 single points on the same structures for 1099 steps of smaller fragments without spin. Its barriers differed from our DFT code's by a mean 0.004 eV (0.6% of their mean size), and by at most 0.03."], "outcome": "The top is a saddle that was converged on DFT's forces, with a negative curvature along its mode. DFT relaxations from its two sides gave the structures before and after it. Those could stop at 0.05 eV/Å, so either may be a shelf and no true minimum.", "top_above_the_reactants_eV": {"rev-vdW-DF2": 0.2, "r²SCAN+rVV10": 0.19, "optB88-vdW": 0.21, "RPBE": 0.05, "range": "0.16 eV, 98% of their mean size (0.02 eV without RPBE)"}, "reaction_energy_eV": {"rev-vdW-DF2": -0.39, "r²SCAN+rVV10": -0.43, "optB88-vdW": -0.41, "RPBE": -0.66, "range": "0.27 eV, 57% of their mean size (0.04 eV without RPBE)", "signs": "agree"}, "rates": {"about": "By transition-state theory, at kT/h over the highest in free energy of the top and the two sides, with no tunnelling, diffusion or count of equivalent paths. Where two fragments meet, a constant is per site, and is to be multiplied by both coverages. The adsorbate's atoms vibrate harmonically on a rigid slab, with imaginary modes and those under 50 cm⁻¹ raised to that, which understates the entropy of what is loosely bound.", "°C": [200, 300, 400], "forward": {"rev-vdW-DF2_zero_point_change_to_the_top_eV": -0.04, "rev-vdW-DF2_prefactor_over_the_top_at_300_°C_per_s": "1.9e+13", "log10_rate_constant_per_s": {"rev-vdW-DF2": [11.6, 11.9, 12.1], "r²SCAN+rVV10": [11.6, 12.0, 12.2], "optB88-vdW": [11.4, 11.8, 12.0], "RPBE": [13.0, 13.1, 13.1], "range": [1.6, 1.3, 1.1], "range_without_RPBE": [0.2, 0.2, 0.2]}}, "backward": {"rev-vdW-DF2_zero_point_change_to_the_top_eV": 0.01, "rev-vdW-DF2_prefactor_over_the_top_at_300_°C_per_s": "8.1e+11", "log10_rate_constant_per_s": {"rev-vdW-DF2": [5.6, 6.7, 7.4], "r²SCAN+rVV10": [5.1, 6.3, 7.1], "optB88-vdW": [5.2, 6.4, 7.2], "RPBE": [4.1, 5.4, 6.4], "range": [1.5, 1.3, 1.0], "range_without_RPBE": [0.5, 0.4, 0.3]}}}, "in_rev-vdW-DF2": {"apart": {"SiHN(CH3)2*": "N to 1 Si; Si to 1 Ni and 2 Si", "N(CH3)2*": "N to 1 Si", "SiH*": "Si to 2 Ni and 3 Si"}, "along_the_path": {"before": {"eV_against_the_top_on_the_structures_mesh": -0.13, "parting_N5–Si10_Å": 2.01, "bonded": "N to 1 Si; Si to 2 Ni and 3 Si"}, "top": {"eV_against_the_top_on_the_structures_mesh": 0.0, "parting_N5–Si10_Å": 2.64, "bonded": "N to 1 Si; Si to 2 Ni and 3 Si"}, "after": {"eV_against_the_top_on_the_structures_mesh": 0.0, "parting_N5–Si10_Å": 2.9, "bonded": "N to 1 Si; Si to 2 Ni and 3 Si"}}, "at_the_top": {"bonds_to_the_slab_Å": {"N5–Si(s)": [1.77], "Si10–Si(s)": [2.33, 2.35, 2.74], "Si10–Ni(s)": [2.45, 2.49]}, "own_bonds_Å": {"C1–N5": 1.46, "N5–C6": 1.46, "Si10–H11": 1.5}, "bader_charge_e": -0.58, "bader_charges_e": {"C1": 0.32, "N5": -1.41, "C6": 0.33, "Si10": 0.72}, "work_function_eV": {"clean": 4.92, "with_it": 4.32}, "d_band_centre_of_the_bonded_atoms_when_clean_eV": -2.1, "largest_move_of_a_slab_atom_Å": 0.26, "wavenumbers_cm-1": "19i 89 109 124 168 198 244 272 281 319 329 519 547 714 937 1034 1065 1112 1137 1234 1385 1407 1410 1425 1430 1452 2075 2885 2890 2932 2937 3000 3004", "structure_Å": "C1 0.00 0.00 2.66; H2 0.42 0.79 2.02; H3 -0.79 0.44 3.30; H4 0.81 -0.37 3.32; N5 -0.54 -1.09 1.86; C6 -1.03 -2.17 2.70; H7 -1.85 -1.81 3.35; H8 -1.41 -3.01 2.09; H9 -0.22 -2.55 3.35; Si10 -2.71 -0.24 0.61; H11 -2.75 0.33 2.00; Si(s) -0.19 -1.21 0.12; Ni(s) -1.25 0.50 -1.22; Si(s) -3.33 1.56 -0.77; Si(s) -3.61 -2.25 -0.16; Ni(s) -5.04 -0.19 -0.27"}}, "run_times": ["a search for a fragment's poses with the learned potential PET-MAD (101 atoms): 611 s on 16 vCPUs (AMD EPYC).", "a search for a step's saddles with the learned potential PET-MAD (101 atoms): 1,354 s on 16 vCPUs (AMD EPYC).", "rev-vdW-DF2 search for a saddle and its ends in our DFT code, with the learned potential PET-MAD choosing the steps (101 atoms): 438 s on 16 vCPUs (AMD EPYC).", "rev-vdW-DF2 relaxation of a slab in our DFT code (90 atoms): 40 s on 16 vCPUs (AMD EPYC).", "rev-vdW-DF2 single point on a slab in our DFT code, with a search for lower electronic states, 3 runs (90 to 101 atoms): 27 to 257 s each on 16 vCPUs (AMD EPYC).", "r²SCAN+rVV10 single point on a slab in our DFT code, with a search for lower electronic states, 2 runs (90 to 101 atoms): 126 to 302 s each on 16 vCPUs (AMD EPYC).", "optB88-vdW single point on a slab in our DFT code, with a search for lower electronic states, 2 runs (90 to 101 atoms): 44 to 78 s each on 16 vCPUs (AMD EPYC).", "RPBE single point on a slab in our DFT code, with a search for lower electronic states, 2 runs (90 to 101 atoms): 29 to 75 s each on 16 vCPUs (AMD EPYC).", "searches for saddles and their ends with a learned potential, and not DFT (101 atoms): 40 s on one shared H100.", "rev-vdW-DF2 force constants of an adsorbate by finite differences in our DFT code, 2 runs (101 atoms): 616 to 832 s each on 16 vCPUs (AMD EPYC)."]}